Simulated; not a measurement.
{"formula": "Mg2VPd8", "space_group": "C2/m", "property": "electric field gradients and quadrupole couplings", "method": {"name": "r²SCAN", "program": "our DFT code", "known_error": "In our tests on 74 crystals, none a known magnet or with a U, 83 quadrupole couplings lay typically 10% from the measured ones, but small ones can be far off, and in four salts with nearly degenerate d orbitals Fe's Mössbauer splittings were mostly 1.6 to 3 times too large."}, "notes": ["The gradients are for atoms at rest. Vzz is the tensor's principal value of largest size. A coupling is the size of eQVzz/h, for the isotope's tabulated quadrupole moment Q (Stone, IAEA, INDC(NDS)-0833, 2021). A site's number counts its element's sites in the structure's order.", "The gradients are those of the magnetic state, whose order, uneven filling of the orbitals or slight distortion can give a site a gradient or an asymmetry that the structure's symmetry forbids. Where it makes a site's atoms differ, the largest is given. An NQR line leaves out the hyperfine field of that order, which would split it.", "The remaining notes are on the crystal's structure and ground state.", "r²SCAN can give a metal moments that are too large, or that the real one lacks, and can choose the wrong order."], "caution": "Some of these results are doubtful; see the notes after them.", "structure": {"cell": {"a": 13.982, "b": 3.996, "c": 6.185, "beta": 106.28}, "sites": [["Mg", "4i", 0.2779, 0, 0.3481], ["V", "2a", 0, 0, 0], ["Pd", "4i", 0.0938, 0, 0.4496], ["Pd", "4i", 0.1777, 0, 0.9132], ["Pd", "4i", 0.3622, 0, 0.8196], ["Pd", "4i", 0.4588, 0, 0.2725]], "relaxed_in": "r²SCAN", "starting_structure": "a calculated one from the Alexandria database"}, "values": {"sites": {"Mg": {"Vzz_1e21_V_per_m2": -0.42, "asymmetry": 0.28, "isotope": "25Mg", "quadrupole_coupling_size_MHz": 2.03, "highest_NQR_line_MHz": 0.599}, "V": {"Vzz_1e21_V_per_m2": 1.56, "asymmetry": 0.67, "Vzz_axis": "at 50° to its shortest bond (to Pd)", "isotope": "51V", "quadrupole_coupling_size_MHz": 1.96, "highest_NQR_line_MHz": 0.401}, "Pd1": {"Vzz_1e21_V_per_m2": 4.25, "asymmetry": 0.42, "isotope": "105Pd", "quadrupole_coupling_size_MHz": 67.8, "highest_NQR_line_MHz": 19.7}, "Pd2": {"Vzz_1e21_V_per_m2": 4.14, "asymmetry": 0.55, "isotope": "105Pd", "quadrupole_coupling_size_MHz": 66.0, "highest_NQR_line_MHz": 18.8}, "Pd3": {"Vzz_1e21_V_per_m2": -6.28, "asymmetry": 0.61, "isotope": "105Pd", "quadrupole_coupling_size_MHz": 100, "highest_NQR_line_MHz": 28.3}, "Pd4": {"Vzz_1e21_V_per_m2": -4.29, "asymmetry": 0.66, "isotope": "105Pd", "quadrupole_coupling_size_MHz": 68.4, "highest_NQR_line_MHz": 19.1}}}, "ground_state": {"method": "r²SCAN", "program": "our DFT code", "energy_above_hull_meV_per_atom": 48, "magnetic_order": "antiferromagnetic"}, "notes_on_the_results": {"notes": ["By Löwdin's projections, V's d orbitals hold 3.64 electrons, and dxy + dx²−y² − (dxz + dyz)/2 − dz² is +0.10, with z along the axis of Vzz. These counts move charge from anions to cations, so they compare only between sites with like neighbours, and to about 0.03 electron. A positive imbalance makes Vzz more positive, but uneven p orbitals, which aren't counted, often outweigh it.", "The gradient at Pd1, Pd2, Pd3 and Pd4 is what is left of large parts that cancel. In our repeats of gradients over 0.3 × 10²¹ V/m² that passed our other checks, our DFT code's and VASP's sizes differed by over a quarter at 3 of 36 sites of Pd and 12 of 55 of Pt.", "At Mg, Pd1, Pd2, Pd3 and Pd4, a coarser mesh of k-points may change the gradient by up to a quarter, or by 0.04 × 10²¹ V/m² where it is small."]}, "run_times": {"this_property": ["Our DFT code, r²SCAN single point with electric field gradients (22 atoms, 648 k-points, spin-polarised): 11 min on 32 vCPUs (Intel Xeon).", "Our DFT code, r²SCAN single point with electric field gradients (22 atoms, 288 k-points, spin-polarised): 6.7 min on 16 vCPUs (AMD EPYC).", "Our DFT code, r²SCAN single point (22 atoms, 320 k-points, spin-polarised): 8.3 min on 16 vCPUs (AMD EPYC).", "Together these used 9.9 vCPU-hours."]}}